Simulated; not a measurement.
{"formula": "LuV2O6", "space_group": "P-1", "property": "phonon spectrum", "method": {"name": "harmonic phonons by finite displacements in r²SCAN+U", "program": "The DFT code for the forces and phonopy 4.13 for the interpolation, with our own scripts for the force constants and sums", "known_error": "In our tests of r²SCAN on magnetic insulators, mostly with a U, the highest optical frequency at Γ, without any longitudinal shift, was typically 1% from the measured one and at worst 35% (17 crystals), and the entropy, which lacks the spins' part, up to 22% too low (4)."}, "notes": ["The force constants are from frozen waves at 12 distinct wavevectors, on a superlattice that is at least 13 Å across.", "The LO–TO splitting is from Born charges and ε∞ found by perturbation theory with PBEsol+U, on the crystal as relaxed in PBEsol+U, with a U of 2.4 eV on V, so the longitudinal modes and the highest frequency are less sure than the rest.", "The optical frequencies at Γ are without the shift of the longitudinal modes.", "The sums over the modes are given whether or not the crystal survives to each temperature, and leave out anharmonicity, thermal expansion and the spins' part.", "An instability between the calculated wavevectors could be missed, as could a weak one to a uniform strain.", "The Debye temperature is that of a Debye spectrum with the same mean frequency, and can lie far from the usual one, which rests on the sound waves.", "The dispersion's lines are in the reciprocal axes of the conventional cell, and run from Γ up to the wave that doubles the primitive cell. A point with * is interpolated, which is least sure for the lowest branches, and can make a real mode imaginary. At ζ = 0 the longitudinal modes have their shift for that direction.", "Wavevectors q are in the reciprocal axes of the conventional cell.", "The remaining notes are on the crystal's structure and ground state.", "r²SCAN+U can choose the wrong magnetic order, or give one to a crystal that really has none.", "A U can give moments to a compound with one d electron that really has none, as it does the metal SrVO₃, and VO₂, whose ions really pair.", "With a U, an order of the d orbitals can distort a crystal far more than it really does."], "caution": "Some of these results are doubtful; see the notes after them.", "structure": {"cell": {"a": 5.083, "b": 6.584, "c": 7.247, "alpha": 74.67, "beta": 69.52, "gamma": 69.78}, "sites": [["Lu", "2i", 0.0266, 0.0337, 0.2197], ["V", "2i", 0.2476, 0.3572, 0.3547], ["V", "2i", 0.2823, 0.3794, 0.8333], ["O", "2i", 0.1415, 0.3836, 0.1238], ["O", "2i", 0.1774, 0.4487, 0.5865], ["O", "2i", 0.188, 0.1199, 0.8971], ["O", "2i", 0.1988, 0.1053, 0.4491], ["O", "2i", 0.3478, 0.7061, 0.2243], ["O", "2i", 0.381, 0.6923, 0.7439]], "relaxed_in": "r²SCAN+U (U = 1 eV on V)", "starting_structure": "a calculated one from the Alexandria database"}, "values": {"has_imaginary_modes": false, "highest_frequency_cm-1": 928, "optical_frequencies_at_gamma_cm-1": [80, 97, 126, 132, 149, 156, 172, 181, 186, 197, 211, 216, 226, 230, 240, 245, 258, 268, 269, 271, 282, 315, 321, 341, 351, 358, 376, 376, 409, 414, 421, 428, 444, 467, 479, 480, 489, 504, 508, 548, 614, 655, 684, 720, 722, 782, 796, 826, 833, 836, 880], "highest_longitudinal_frequency_at_gamma_cm-1": 917, "frequencies_at_zone_boundary_cm-1": {"q = (1/2, 1/2, 1/2)": [54, 75, 86, 87, 102, 114, 151, 164, 168, 176, 183, 199, 201, 205, 219, 234, 241, 249, 254, 265, 271, 275, 293, 305, 312, 322, 328, 332, 359, 370, 380, 386, 410, 413, 437, 451, 464, 467, 482, 488, 493, 511, 590, 622, 641, 688, 717, 740, 808, 822, 851, 859, 866, 891], "q = (1/2, 0, 0)": [64, 81, 92, 105, 114, 138, 140, 152, 156, 177, 184, 199, 202, 214, 216, 224, 233, 238, 254, 262, 271, 273, 285, 287, 311, 312, 346, 346, 363, 370, 386, 400, 404, 413, 435, 450, 466, 477, 489, 490, 494, 510, 552, 640, 658, 702, 712, 759, 784, 798, 804, 861, 862, 924], "q = (0, 0, 1/2)": [66, 66, 78, 87, 94, 114, 152, 156, 166, 171, 173, 189, 203, 207, 216, 217, 229, 237, 264, 264, 271, 276, 282, 296, 319, 330, 343, 355, 356, 364, 385, 399, 400, 402, 444, 455, 471, 473, 478, 495, 497, 518, 593, 661, 689, 696, 718, 747, 796, 812, 827, 842, 848, 873], "q = (0, 1/2, 0)": [70, 81, 90, 103, 107, 116, 127, 138, 147, 158, 189, 193, 202, 207, 218, 224, 235, 238, 249, 255, 270, 282, 285, 293, 306, 336, 337, 356, 365, 366, 384, 390, 416, 425, 436, 451, 465, 471, 476, 501, 527, 534, 548, 628, 661, 668, 729, 749, 784, 784, 825, 853, 863, 904], "q = (1/2, 1/2, 0)": [74, 74, 80, 85, 96, 122, 126, 149, 169, 181, 186, 199, 203, 210, 220, 222, 226, 228, 251, 252, 270, 276, 281, 293, 312, 321, 341, 344, 361, 379, 396, 400, 409, 418, 436, 444, 470, 472, 475, 489, 515, 517, 542, 598, 682, 691, 699, 732, 799, 816, 829, 836, 885, 913], "q = (0, 1/2, 1/2)": [75, 82, 84, 98, 107, 129, 134, 149, 152, 168, 180, 183, 204, 209, 215, 222, 238, 250, 253, 259, 274, 277, 300, 303, 317, 328, 342, 346, 351, 362, 382, 402, 404, 409, 449, 461, 467, 471, 479, 490, 499, 516, 592, 610, 674, 695, 740, 751, 785, 789, 830, 853, 860, 891], "q = (1/2, 0, 1/2)": [84, 90, 93, 109, 110, 123, 148, 151, 165, 178, 195, 199, 204, 212, 224, 226, 243, 245, 247, 263, 271, 275, 288, 299, 314, 331, 333, 338, 361, 364, 380, 399, 405, 407, 425, 453, 459, 466, 489, 492, 494, 501, 601, 618, 635, 713, 734, 764, 779, 800, 814, 862, 880, 897]}, "dispersion_cm-1": {"(ζ, 0, 0)": {"ζ = 0": [0, 0, 0, 80, 97, 126, 132, 156, 172, 181, 184, 188, 197, 211, 216, 230, 233, 240, 245, 259, 269, 271, 272, 282, 315, 329, 343, 351, 358, 376, 384, 409, 414, 423, 431, 444, 473, 479, 489, 489, 504, 509, 559, 647, 655, 684, 720, 726, 796, 822, 828, 836, 880, 915], "ζ = 1/4": [47, 63, 83, 93, 100, 133, 138, 158, 171, 176, 187, 196, 201, 206, 215, 218, 230, 231, 250, 258, 269, 274, 283, 289, 308, 322, 339, 355, 370, 378, 385, 405, 411, 413, 431, 441, 472, 477, 487, 491, 498, 511, 556, 642, 659, 694, 707, 746, 786, 807, 821, 852, 871, 925], "ζ = 1/2": [64, 81, 92, 105, 114, 138, 140, 152, 156, 177, 184, 199, 202, 214, 216, 224, 233, 238, 254, 262, 271, 273, 285, 287, 311, 312, 346, 346, 363, 370, 386, 400, 404, 413, 435, 450, 466, 477, 489, 490, 494, 510, 552, 640, 658, 702, 712, 759, 784, 798, 804, 861, 862, 924]}, "(0, ζ, 0)": {"ζ = 0": [0, 0, 0, 80, 97, 126, 132, 149, 170, 172, 181, 187, 197, 211, 216, 230, 231, 240, 245, 267, 269, 271, 282, 285, 315, 321, 347, 351, 363, 376, 378, 409, 414, 421, 429, 444, 474, 479, 489, 493, 504, 537, 552, 630, 655, 684, 720, 748, 788, 796, 830, 836, 880, 886], "ζ = 1/4*": [43, 50, 69, 95, 101, 119, 132, 144, 154, 166, 188, 196, 198, 207, 215, 221, 235, 239, 248, 261, 269, 280, 285, 288, 308, 326, 342, 355, 364, 370, 381, 399, 414, 425, 433, 446, 470, 475, 479, 502, 511, 540, 548, 629, 656, 678, 724, 750, 783, 792, 826, 847, 868, 898], "ζ = 1/2": [70, 81, 90, 103, 107, 116, 127, 138, 147, 158, 189, 193, 202, 207, 218, 224, 235, 238, 249, 255, 270, 282, 285, 293, 306, 336, 337, 356, 365, 366, 384, 390, 416, 425, 436, 451, 465, 471, 476, 501, 527, 534, 548, 628, 661, 668, 729, 749, 784, 784, 825, 853, 863, 904]}, "(0, 0, ζ)": {"ζ = 0": [0, 0, 0, 80, 97, 126, 132, 154, 157, 172, 181, 187, 197, 211, 216, 227, 230, 240, 245, 259, 268, 269, 271, 291, 315, 322, 348, 351, 370, 376, 383, 409, 414, 428, 438, 444, 467, 479, 489, 491, 504, 534, 595, 655, 684, 694, 720, 724, 796, 807, 833, 836, 839, 880], "ζ = 1/4*": [36, 47, 71, 79, 95, 122, 140, 157, 159, 166, 181, 189, 198, 206, 219, 224, 233, 237, 252, 263, 267, 271, 280, 287, 314, 331, 345, 351, 357, 371, 393, 399, 408, 420, 441, 453, 465, 478, 481, 493, 500, 527, 594, 658, 686, 697, 715, 739, 796, 810, 829, 839, 844, 877], "ζ = 1/2": [66, 66, 78, 87, 94, 114, 152, 156, 166, 171, 173, 189, 203, 207, 216, 217, 229, 237, 264, 264, 271, 276, 282, 296, 319, 330, 343, 355, 356, 364, 385, 399, 400, 402, 444, 455, 471, 473, 478, 495, 497, 518, 593, 661, 689, 696, 718, 747, 796, 812, 827, 842, 848, 873]}}, "density_of_states": {"bin_width_cm-1": 50, "percent_of_modes": [0, 7, 6, 9, 12, 10, 7, 7, 7, 9, 3, 2, 2, 3, 4, 3, 4, 4, 1]}, "mean_frequency_cm-1": 390, "mean_frequency_by_element_cm-1": {"Lu": 123, "V": 355, "O": 446}, "debye_temperature_of_the_mean_frequency_K": 748, "widest_gap_cm-1": 0, "zero_point_energy_meV_per_atom": 72.5, "vibrational_free_energy_meV_per_atom": {"50 K": 72, "100 K": 71, "200 K": 63, "298 K": 47, "600 K": -34, "1000 K": -197}, "vibrational_entropy_J_per_K_mol_atoms": {"50 K": 1.1, "100 K": 4.3, "200 K": 11.7, "298 K": 18.2, "600 K": 32.8, "1000 K": 44.8}, "isochoric_heat_capacity_J_per_K_mol_atoms": {"50 K": 2.5, "100 K": 7.2, "200 K": 14.4, "298 K": 18.3, "600 K": 22.8, "1000 K": 24.1}, "isochoric_specific_heat_at_298_K_J_per_g_K": 0.443, "mean_on_site_force_constant_N_per_m": {"Lu": 216, "V": 507, "O": 234}, "rms_displacement_along_one_axis_at_298_K_Å": {"Lu": 0.071, "V": 0.063, "O": 0.084}, "rms_displacement_along_one_axis_at_0_K_Å": {"Lu": 0.031, "V": 0.037, "O": 0.057}, "rms_displacement_by_axis_at_298_K_Å": {"Lu": {"a": 0.076, "b": 0.069, "c": 0.067}, "V": {"a": 0.063, "b": 0.066, "c": 0.058}, "O": {"a": 0.084, "b": 0.085, "c": 0.083}}}, "ground_state": {"method": "r²SCAN+U", "program": "dft", "energy_above_hull_meV_per_atom": 65, "magnetic_order": "antiferromagnetic", "kind_of_order_is_decided_in_this_method": false}, "notes_on_the_results": {"notes": ["The zone's boundary is listed only where a wave doubles the cell. The softest mode there has 72% of its kinetic energy on Lu and 19% on O.", "The spectrum has no gap wider than 6 cm⁻¹.", "The forces are those of its calculated antiferromagnetic order at 0 K.", "Its d or f orbitals are ordered, and how its modes split depends on which of their states the search found.", "The remaining notes are on the crystal's structure and ground state.", "The crystal's relaxation began in space group C2/m with 9 atoms in the primitive cell, and didn't keep that symmetry.", "Against the structure on which the magnetic orders were first compared, the lowest one's relaxation strains the crystal by up to 1.5% and shifts atoms by up to 0.30 Å."]}, "run_times": {"this_property": ["r²SCAN+U single point, 255 runs (spin-polarised): from 62 s (36 atoms, 96 k-points) to 12 min (144 atoms, 24 k-points) on 16 vCPUs, summing to 14 h.", "r²SCAN+U single point, 102 runs (144 atoms, 24 k-points, spin-polarised): 3.1 to 18 min each on 32 vCPUs, summing to 9.5 h.", "PBEsol+U single point, 3 runs (36 atoms, spin-polarised): from 15 s (24 k-points) to 41 s (96 k-points) on 16 vCPUs (AMD EPYC), summing to 76 s.", "PBEsol+U search for the lowest filling of the orbitals (36 atoms, 8 k-points, spin-polarised, light settings): 93 s on 4 vCPUs (AMD EPYC).", "PBEsol+U relaxation (36 atoms, 24 k-points, spin-polarised, 9 steps): 31 s on 16 vCPUs (AMD EPYC).", "PBEsol+U single point with band energies, 3 runs (36 atoms, 96 k-points, spin-polarised): from 32 s (bands at 15 k-points) to 88 s (bands at 84 k-points) on 16 vCPUs (AMD EPYC), summing to 3.2 min.", "PBEsol+U DFPT permittivity and Born charges with their ground state (36 atoms, 60 k-points, 240-point k-mesh for the field's response in a reduced basis, spin-polarised): 32 min on 32 vCPUs (Intel Xeon).", "phonopy, phonon spectrum and thermal properties from given force constants (18 atoms): 32 s on 4 vCPUs (Intel Xeon).", "phonopy, phonon density of states from given force constants (18 atoms): 12 s on 4 vCPUs (Intel Xeon).", "phonopy, phonon dispersion from given force constants (18 atoms): 2 s on 4 vCPUs (Intel Xeon).", "Together these used 549 vCPU-hours."]}}